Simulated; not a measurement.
{"title": "the first reaction of Cl₂ near the Si–Si back bond of (*Si)₂(*SiCl)SiCl, on Si(100)-(2×1), with one Cl on each dimer atom (strained by +2%)", "sort": "an etchant's first reaction at a bond", "process": "chemical etching, by neutral molecules or atoms in a vacuum, with no ions, light or solvent", "equation": "the surface + Cl₂(g) → Cl (held as an anion, with a Bader charge of -0.5, near the surface but with no covalent bond to it) + Cl (on a further Si46 and a further Si51), with the surface's Si46–Si51 parted", "notation": "A star marks an atom that is bound to the rest of the solid, a dot a dangling bond, and (g) one molecule or atom in the gas.", "surface": "Si(100)-(2×1), with one Cl on each dimer atom. The slab was stretched by 2% along both directions of its plane, and its held atoms kept their heights.", "molecules": ["Cl₂, chlorine"], "method": {"slab": "The slab was cut from the bulk crystal, with 7 atomic layers and an H-capped back. The lowest 2 layers and their H are held. For this record DFT relaxed all but the 32 held atoms of the slab's 80 (Si₅₆H₁₆Cl₈), in a periodic cell of 11.09 by 11.09 Å at 90° (1.23 nm²) that is 27.5 Å high. The cell's sides and the held atoms' places were set beforehand, with our DFT code, another plane-wave PAW code.", "dft": "Plane-wave PAW DFT in VASP 6.6.1, with a cutoff of 500 eV, a 2×2 mesh of k-points shifted from Γ by 0.5 and 0.5 of a step, Gaussian smearing of 0.01 eV and a dipole correction. Each gas is one molecule in a box, at the same cutoff. The PAW datasets are VASP's Cl_h, H_GW and Si, whose projectors are applied in real space on slabs. Structures were converged on r²SCAN+rVV10's own forces, to 0.03 eV/Å unless a doubt says otherwise, by our optimiser, in which a learned potential only chooses the next point. Each energy is then a single point from a fresh start, with its total moment held at a whole number. Where a closed shell on a slab had orbitals that polarise easily, or a narrow gap, a start with opposed moments was tried too, and a triplet if that won, if the gap was narrow or, in r²SCAN+rVV10, if one atom had filled and empty levels close together. A molecule with a small gap was tried at other total moments. Other methods began from r²SCAN+rVV10's moments, and on a slab kept an open shell's total. The lowest state is given, and that search can miss a lower one. The values in HSE06-D3(BJ), rev-vdW-DF2 and RPBE are such single points on r²SCAN+rVV10's structures, and not those methods' own minima or saddles. RPBE has no dispersion term, so can put a state that dispersion binds, as it does a large adsorbed molecule, far too high. Short launches in RPBE start each run, seed its spins, and print the charges of r²SCAN+rVV10's orbitals, which they then hold still. Their energies and forces, of which VASP can warn, aren't used. HSE06's exact exchange is on VASP's coarser grid (PRECFOCK = Fast), which by an estimate puts about 1% of such cases off by 0.02 to 0.05 eV, or over 10% of a small value.", "search": "Paths were searched with the potential PET-MAD (PET-MAD-S 1.6, learned from r²SCAN without spin), with D3(BJ) added. From 5 choices of reacting atoms it relaxed 106 poses with the bonds half made, tried to climb from 16 of them to saddles, and drove the bonds from 10 other starts, and found 9 paths, repeats included. The choices were of these sorts: end on; side on. 3 of the lowest paths were then tried in DFT. The record gives one that runs downhill from the gas if there is one, and otherwise the lowest, preferring those without side reactions. Each saddle has a negative curvature in DFT, and was followed down on both sides. A lower path, or another reaction altogether, may exist. Any barrier between the gas and the path's start wasn't searched for in DFT. Beside those counts, a second search from 31 new starts, with another learned potential, offered DFT no further path. Paths that begin after some other reaction were refused.", "zero_point_terms": "They are harmonic, from the vibrations of 10 atoms at and around the reacting bonds, with all the others held. DFT's are from central differences of 0.03 Å, which soften the turning of an X–H, so that a free H₂'s or HF's reads up to about 200i cm⁻¹. "}, "known_errors": ["Where 17 saddles from the same search were set against experiments, mostly for small molecules on silicon and metals, r²SCAN+rVV10's energy from the gas was off by 0.38 eV on average (70% of their mean size), and too low in 16. Against seven measured activation energies of eliminations from silanes, halodisilanes and germanes in the gas, r²SCAN+rVV10 with zero-point terms was off by 0.18 eV on average (8%), and missed our mark on the changes between like reactions (0.28 eV off, or about 100% of their mean size). On those molecules ωB97M-V (7%) and CCSD(T) (5%) met our marks. The highest step of one atom's removal didn't predict the measured activation energies of eight whole etches of Si and SiO₂, and missed our mark. Three of those, all by halogens or their atoms, had a stage for which no path to a stable product was found, and the other five were off by 0.8 eV on average (about 80%). These checks, and any counts of repeated searches, are from calculations in our DFT code, another code. The quickest 26 of 28 steps that were searched afresh in both codes had the same sort of outcome, though in one a search found only a part of the path. Their r²SCAN+rVV10 barriers and other energies differed by a mean 0.018 eV (under 2%), and by at most 0.05 eV but for two reaction energies (0.13 and 0.28 eV), whose searches probably found different products. The other 2 weren't compared.", "In a random 44 steps with a whole barrier, a harder search from another seed moved that by a mean 0.04 eV (3%), and lowered no highest saddle by over 0.05 eV, but in two it found only a barrier 0.3 or 0.5 eV (5 or 48%) higher. Of eight with a partial or stray path, it lowered one by 1.05 eV (75% of those barriers' mean). Of 11 with no barrier, it gave a saddle in one. ", "Energies are electronic ones, extrapolated to no smearing, with no zero-point, thermal or entropy terms and no spin–orbit coupling. They hold for this slab and coverage, and the slab's size wasn't varied for this case.", "Only this bond was searched, so the etchant may react more easily at another. "], "doubts": ["Some of these results are doubtful; see the notes after them."], "reacting_bonds": {"mechanism_searched": "A search for the cleavage of just this bond found no path from the whole etchant and surface. So this one asked only for one Cl–Cl bond's parting beside it, and the equation tells what followed.", "how_the_search_began": "side on", "bonds_to_break": ["Cl81–Cl82"], "pairs_that_the_search_drew_together": ["Si49–Cl81", "Si41–Cl82"], "bonds_free_to_break_or_stay": ["Si49–Si41"]}, "outcome": "One saddle was found on the path.", "values": [{"quantity": "barrier", "definition": "The energy of the saddle less that of the adsorbed complex. The path itself starts 0.23 eV above the latter, and no barrier between those two was calculated.", "eV": {"r²SCAN+rVV10": 0.66, "HSE06-D3(BJ)": 0.87, "rev-vdW-DF2": 0.53, "RPBE": 1.25}, "agreement": "The slab's 3 methods with dispersion span 0.34 eV, or 52% of r²SCAN+rVV10's value.", "zero_point_term_to_add_eV": {"r²SCAN+rVV10": 0.0}}, {"quantity": "saddle's energy from the gas", "definition": "The energy of the saddle less that of the reactants apart. It's negative where the saddle lies below the gas's level.", "eV": {"r²SCAN+rVV10": 0.48, "HSE06-D3(BJ)": 0.69, "rev-vdW-DF2": 0.35, "RPBE": 1.36}, "agreement": "The slab's 3 methods with dispersion agree on the sign, and span 0.34 eV, or 71% of r²SCAN+rVV10's value. RPBE, without dispersion, has the same sign as r²SCAN+rVV10.", "zero_point_term_to_add_eV": {"r²SCAN+rVV10": 0.01}}, {"quantity": "reverse barrier", "definition": "The energy of the saddle less that of the path's end.", "eV": {"r²SCAN+rVV10": 0.47, "HSE06-D3(BJ)": 0.42, "rev-vdW-DF2": 0.34, "RPBE": 0.36}, "agreement": "The slab's 3 methods with dispersion span 0.13 eV, or 28% of r²SCAN+rVV10's value.", "zero_point_term_to_add_eV": {"r²SCAN+rVV10": -0.02}}, {"quantity": "largest rise", "definition": "Each method's own largest rise from one state to a later one, between the reactants and the products, among the states that it calculated. In r²SCAN+rVV10 it's from the adsorbed complex to the saddle.", "eV": {"r²SCAN+rVV10": 0.66, "HSE06-D3(BJ)": 0.87, "rev-vdW-DF2": 0.53, "RPBE": 1.36}, "agreement": "The slab's 3 methods with dispersion span 0.34 eV, or 52% of r²SCAN+rVV10's value.", "zero_point_term_to_add_eV": {"r²SCAN+rVV10": 0.0}}, {"quantity": "adsorption energy", "definition": "The energy of the adsorbed complex less that of the reactants apart. It's negative where the gas binds, before it reacts. Only places near the reacting sites were searched.", "eV": {"r²SCAN+rVV10": -0.18, "HSE06-D3(BJ)": -0.18, "rev-vdW-DF2": -0.18, "RPBE": 0.1}, "agreement": "The slab's 3 methods with dispersion agree on the sign, and span 0.00 eV, or 0% of r²SCAN+rVV10's value. RPBE, without dispersion, has the opposite sign to r²SCAN+rVV10.", "zero_point_term_to_add_eV": {"r²SCAN+rVV10": 0.01}}, {"quantity": "reaction energy", "definition": "The energy of the path's end less that of the reactants apart. It's negative where the step releases energy. The product is the minimum in which this path ends, and may not be the lowest.", "eV": {"r²SCAN+rVV10": 0.01, "HSE06-D3(BJ)": 0.27, "rev-vdW-DF2": 0.01, "RPBE": 0.99}, "agreement": "The slab's 3 methods with dispersion agree on the sign, and span 0.26 eV.", "zero_point_term_to_add_eV": {"r²SCAN+rVV10": 0.03}}], "rate_constants": {"about": "log₁₀ of rates in s⁻¹ over one saddle at one site, by harmonic transition-state theory. Each takes its method's energies, and r²SCAN+rVV10's quantum vibrations of the atoms that the zero-point terms cover, with those under 50 cm⁻¹ raised to that. The spread is that of the methods with dispersion. It isn't the whole error, since tunnelling, other paths, anharmonic motion and the other atoms' entropy are left out. None is given where a barrier is too low for the theory, or from a molecule that the method binds by under 3kT. They haven't been checked against measurements, and aren't rates of growth or etching.", "tables": [{"of": "From the gas over the saddle. It's for a free site and an ideal gas at 1 Torr, and holds while adsorbed molecules mostly desorb again. None is given where they would mostly fill the site.", "rates": [{"celsius": 25, "log10_per_second": {"r²SCAN+rVV10": -6.7, "HSE06-D3(BJ)": -10.3, "rev-vdW-DF2": -4.6, "RPBE": -21.6}, "spread_in_decades": 5.7}, {"celsius": 250, "log10_per_second": {"r²SCAN+rVV10": -2.9, "HSE06-D3(BJ)": -5.0, "rev-vdW-DF2": -1.7, "RPBE": -11.4}, "spread_in_decades": 3.3}, {"celsius": 600, "log10_per_second": {"r²SCAN+rVV10": -0.7, "HSE06-D3(BJ)": -2.0, "rev-vdW-DF2": 0.0, "RPBE": -5.8}, "spread_in_decades": 2.0}]}, {"of": "From the adsorbed complex over the saddle. The molecule can desorb instead, so this doesn't rank gases by how readily they react.", "rates": [{"celsius": 25, "log10_per_second": {"r²SCAN+rVV10": 0.2, "HSE06-D3(BJ)": -3.4, "rev-vdW-DF2": 2.4, "RPBE": null}, "spread_in_decades": 5.8}, {"celsius": 250, "log10_per_second": {"r²SCAN+rVV10": 5.0, "HSE06-D3(BJ)": 2.9, "rev-vdW-DF2": 6.2, "RPBE": null}, "spread_in_decades": 3.3}]}, {"of": "Backwards from the path's end over the saddle. ", "rates": [{"celsius": 25, "log10_per_second": {"r²SCAN+rVV10": 4.8, "HSE06-D3(BJ)": 5.6, "rev-vdW-DF2": 6.9, "RPBE": 6.5}, "spread_in_decades": 2.1}, {"celsius": 250, "log10_per_second": {"r²SCAN+rVV10": 8.1, "HSE06-D3(BJ)": 8.6, "rev-vdW-DF2": 9.3, "RPBE": 9.1}, "spread_in_decades": 1.2}, {"celsius": 600, "log10_per_second": {"r²SCAN+rVV10": 9.9, "HSE06-D3(BJ)": 10.2, "rev-vdW-DF2": 10.6, "RPBE": 10.5}, "spread_in_decades": 0.7}]}]}, "states": {"about": "All of these are r²SCAN+rVV10's, unless a key names another method. An atom's number is its place in the cell, and a bonded neighbour is any atom within about 1.3 times the sum of the covalent radii, which at a saddle can be a mere contact. Energies count from the surface before the step, with any arriving gas far away. An imaginary wavenumber is from DFT's curvature along a direction that the optimiser's model gave, so its size is roughly a lower limit. A slab's gap and edges are those of the whole thin slab at its k-points, surface states and underside included, so they aren't the material's own. Those points omit Γ, so they can overstate even the slab's gap, and serve only to compare states. Where a molecule has no bound empty level, its LUMO is a state of its box. The dipole is the whole cell's, and is positive where its positive end is on top. Bader's charges are left out where their basins were doubtful, and on a slab with covalent bonds between like atoms, where their signs can mislead. Hirshfeld's are on another scale, and are usually several times smaller. ", "in_order": [{"state": "the surface before the step", "is": "a minimum", "lengths_Å": {"Si49–Si41": 2.38}, "bonded_neighbours_Å": {"Si41": "Si37 2.37, Si49 2.38, Si50 2.38, Si34 2.40", "Si49": "Cl73 2.06, Si48 2.38, Si41 2.38, Si52 2.43"}, "hirshfeld_charges_e": {"Si41": -0.01, "Si49": 0.1}, "gap_eV": {"r²SCAN+rVV10": 1.46, "HSE06-D3(BJ)": 1.91}, "band_edges_from_the_vacuum_eV": {"r²SCAN+rVV10": {"highest_filled": -6.37, "lowest_empty": -4.91}, "HSE06-D3(BJ)": {"highest_filled": -6.67, "lowest_empty": -4.76}}, "dipole_e_Å": -0.66}, {"state": "the arriving gas", "is": "a molecule of Cl₂", "lengths_Å": {"Cl81–Cl82": 1.99}, "bonded_neighbours_Å": {"Cl81": "Cl82 1.99", "Cl82": "Cl81 1.99"}, "hirshfeld_charges_e": {"Cl81": 0.0, "Cl82": 0.0}, "homo_lumo_gap_eV": {"r²SCAN+rVV10": 3.5, "HSE06-D3(BJ)": 4.8}}, {"state": "the adsorbed complex", "is": "a minimum off the path, the lowest that was found with the gas whole, which may lie at another site", "energy_eV": -0.18, "lengths_Å": {"Cl81–Cl82": 1.99, "Cl81–Cl73": 3.23, "Cl81–Cl80": 3.62}, "bonded_neighbours_Å": {"Cl73": "Si49 2.07", "Cl80": "Si56 2.06", "Cl81": "Cl82 1.99", "Cl82": "Cl81 1.99"}, "hirshfeld_charges_e": {"Cl73": -0.09, "Cl80": -0.09, "Cl81": -0.01, "Cl82": -0.01}, "gap_eV": {"r²SCAN+rVV10": 1.46, "HSE06-D3(BJ)": 1.91}, "dipole_e_Å": -0.71}, {"state": "the path's start", "is": "a minimum", "energy_eV": 0.04, "lengths_Å": {"Cl81–Cl82": 1.99, "Si49–Cl81": 4.78, "Si41–Cl82": 3.22, "Si49–Si41": 2.39}}, {"state": "the saddle", "is": "a saddle", "energy_eV": 0.48, "lengths_Å": {"Cl81–Cl82": 2.19, "Si49–Cl81": 4.96, "Si41–Cl82": 3.92, "Si49–Si41": 2.38}, "bonded_neighbours_Å": {"Si41": "Si37 2.38, Si49 2.38, Si50 2.38, Si34 2.40", "Si49": "Cl73 2.05, Si41 2.38, Si48 2.38, Si52 2.44", "Cl81": "Cl82 2.19", "Cl82": "Cl81 2.19, Si46 2.60, Si51 2.64"}, "hirshfeld_charges_e": {"Si41": -0.01, "Si49": 0.1, "Cl81": -0.12, "Cl82": 0.03}, "gap_eV": {"r²SCAN+rVV10": 1.27, "HSE06-D3(BJ)": 1.76}, "dipole_e_Å": -0.83, "other_bonds_since_the_reactants": "Si46–Cl82 and Si51–Cl82 formed"}, {"state": "the path's end", "is": "a minimum", "energy_eV": 0.01, "lengths_Å": {"Cl81–Cl82": 2.62, "Si49–Cl81": 5.81, "Si41–Cl82": 4.31, "Si49–Si41": 2.37}, "bonded_neighbours_Å": {"Si41": "Si37 2.36, Si50 2.37, Si49 2.37, Si34 2.39", "Si49": "Cl73 2.05, Si41 2.37, Si48 2.40, Si52 2.45", "Cl81": "none", "Cl82": "Si51 2.17, Si46 2.34"}, "hirshfeld_charges_e": {"Si41": -0.01, "Si49": 0.1, "Cl81": -0.42, "Cl82": 0.09}, "gap_eV": {"r²SCAN+rVV10": 0.92, "HSE06-D3(BJ)": 1.38}, "dipole_e_Å": -1.31, "other_bonds_since_the_reactants": "Si46–Cl82 and Si51–Cl82 formed, and Si46–Si51 parted"}]}, "structures": {"about": "Positions in Å of the reacting groups and the atoms that hold them, with the vacuum along +z. The minima and saddles are r²SCAN+rVV10's. The slab is periodic in its plane, so two bonded atoms may be printed a cell apart.", "the path's start": "Si34 2.77 8.32 12.49; Si37 5.53 5.56 12.18; Si41 4.24 6.84 13.73; Si46 1.29 9.80 13.73; Si48 1.47 4.09 13.61; Si49 3.32 4.93 14.84; Si50 6.15 7.77 14.84; Si51 2.21 11.71 14.84; Si52 5.06 3.25 14.78; Cl73 2.85 5.10 16.84; Cl81 2.76 8.32 18.17; Cl82 2.76 8.32 16.18", "the saddle": "Si34 2.75 8.32 12.46; Si37 5.53 5.57 12.16; Si41 4.23 6.85 13.67; Si46 1.30 9.73 13.79; Si48 1.46 4.10 13.62; Si49 3.30 5.00 14.84; Si50 6.11 7.77 14.81; Si51 2.24 11.82 14.99; Si52 5.05 3.31 14.81; Cl73 2.80 5.44 16.78; Cl81 2.89 8.71 18.11; Cl82 2.51 9.43 16.07", "the path's end": "Si34 2.77 8.27 12.39; Si37 5.55 5.57 12.13; Si41 4.24 6.84 13.62; Si46 1.21 9.58 13.61; Si48 1.47 4.13 13.65; Si49 3.32 5.04 14.86; Si50 6.05 7.79 14.81; Si51 2.39 12.23 15.28; Si52 5.11 3.36 14.82; Cl73 2.85 5.62 16.76; Cl81 2.94 9.81 18.16; Cl82 2.25 10.09 15.64"}, "notes_on_the_results": {"doubts": ["By the path's end, Si46–Si51 parted too. The search didn't ask for that, and the energies include it."]}, "run_times": ["r²SCAN+rVV10 relaxation in VASP, with the learned potential PET-MAD choosing the steps (80 atoms): 1,085 s on 16 vCPUs (AMD EPYC).", "r²SCAN+rVV10 single point in VASP, after a rough start in RPBE, 13 runs (80 to 82 atoms): 261 to 2,360 s each on 32 vCPUs (AMD EPYC, Intel Xeon).", "search for the step's paths with the learned potential PET-MAD and D3(BJ), 2 runs (82 atoms): 1,574 to 2,023 s each on 16 vCPUs (AMD EPYC).", "starts for a second search with the learned potential PET-MAD and D3(BJ), 2 runs (82 atoms): 115 to 197 s each on 8 vCPUs (AMD EPYC, Intel Xeon).", "searches for saddles and their ends with a learned potential, and not DFT, 2 runs (82 atoms): 138 to 193 s each on one shared H100.", "r²SCAN+rVV10 relaxation in VASP, with the learned potential PET-MAD choosing the steps, 9 runs (80 to 82 atoms): 303 to 514 s each on 32 vCPUs (AMD EPYC, Intel Xeon).", "r²SCAN+rVV10 relaxation of a molecule in VASP, with the learned potential PET-MAD choosing the steps (2 atoms): 92 s on 8 vCPUs (AMD EPYC).", "r²SCAN+rVV10 single point of a molecule in VASP, after a rough start in RPBE (2 atoms): 130 s on 8 vCPUs (AMD EPYC).", "r²SCAN+rVV10 search for saddles and their ends in VASP, with the learned potential PET-MAD choosing the steps, 2 runs (82 atoms): 30,366 to 86,427 s each on 32 vCPUs (Intel Xeon).", "search for the lowest product with the learned potential PET-MAD and D3(BJ) (82 atoms): 186 s on 16 vCPUs (Intel Xeon).", "rev-vdW-DF2 single point of a molecule in VASP, after a rough start in RPBE (2 atoms): 137 s on 8 vCPUs (AMD EPYC).", "RPBE single point of a molecule in VASP, after a rough start in RPBE (2 atoms): 50 s on 8 vCPUs (AMD EPYC).", "HSE06-D3(BJ) single point of a molecule in VASP, after a rough start in RPBE (2 atoms): 31 s on 8 vCPUs (AMD EPYC).", "rev-vdW-DF2 single point in VASP, after a rough start in RPBE, 6 runs (80 to 82 atoms): 185 to 860 s each on 16 vCPUs (AMD EPYC, Intel Xeon).", "RPBE single point in VASP, after a rough start in RPBE, 6 runs (80 to 82 atoms): 126 to 551 s each on 16 vCPUs (AMD EPYC, Intel Xeon).", "HSE06-D3(BJ) single point in VASP, after a rough start in RPBE, 6 runs (80 to 82 atoms): 657 to 8,636 s each on 32 vCPUs (AMD EPYC, Intel Xeon).", "r²SCAN+rVV10 force constants by finite differences in VASP, 6 runs (80 to 82 atoms): 3,787 to 25,952 s each on 32 vCPUs (AMD EPYC, Intel Xeon).", "r²SCAN+rVV10 force constants by finite differences in VASP (2 atoms): 271 s on 8 vCPUs (AMD EPYC).", "search for open lines to the bond with the learned potential PET-MAD and D3(BJ) (82 atoms): 291 s on 16 vCPUs (AMD EPYC).", "search for an intact product with the learned potential PET-MAD and D3(BJ) (82 atoms): 297 s on 16 vCPUs (AMD EPYC)."]}